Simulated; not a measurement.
{"material": "amorphous Nb₀.₇La₀.₃O₂.₂ on 4H-SiC", "family": "amorphous insulators on GaN and silicon carbide", "design": {"channel": "4H-SiC", "host": "Nb", "guest": "La", "share": 0.3, "nitrogen": 0}, "what": "one periodic stack of amorphous Nb₀.₇La₀.₃O₂.₂ and 4H-SiC(0001), with two interfaces", "formula": "La9Nb21C120H24O78Si120", "method": "Quenched from the melt with the learned potential PET-MAD, and partly relaxed in r²SCAN with the channel's inner planes held. The barriers use this stack's line-up, HSE06 edges for the channel, and dielectric-dependent PBE0 edges for the vibrating glass. The channel is two mirrored halves, whose backs are capped with hydrogen and face each other across a gap.", "check_against_measurements": {"summary": "Barriers for holes were compared with 18 photoemission values from three groups, mostly of simple oxides on GaN. A change of insulator within one group's values was 0.63 eV off, against 1.03 eV for predicting no change, but among the metal oxides alone it was hardly better than predicting no change. Barriers for electrons failed the same check (1.6 eV off, no better than no change), and oxynitrides, the interface's own dipole and the other properties are unchecked.", "properties": {"barrier for holes": {"bar": "missed, with an error in a change of 0.63 eV, where 0.5 was allowed and predicting no change gives 1.03", "least_change_taken_as_resolved": "0.65 eV"}}, "failed": {"barrier for electrons": "an error in a change of 1.63 eV, against a bar of 0.50 and 1.60 for predicting no change"}}, "known_limit": "Against 12 measured cases on GaN and SiC, ten of this method's conduction edges were within about 0.8 eV, as often high as low. MgO's was about 3 eV too low, and that of an oxide of Al and Ti 1.5 eV too high. So a change in the barrier for electrons between insulators was no better than predicting none.", "caveats": ["By our own rule, a cell is partly crystallised if its cations' strongest Bragg peak is over half a perfect crystal's. Glassy ones have 0.15 to 0.4 of it, and some lie between.", "The hybrid's gaps of these glasses can miss those of real films by about 2 eV either way. Silica's is 9.9 eV against a measured 8.9 (Afanas'ev and Stesmans, 2000), and MgO's barriers on GaN are 2.3 eV for holes and 0.1 for electrons, against a measured 1.2 and 2.8 (Supardan and colleagues, 2019)."], "quench_ps": 13.8, "partly_crystallised": false, "strongest_bragg_peak_of_the_cations": 0.289, "barriers_ev": {"electrons": 0.381, "holes": 1.886}, "r2scan_gap_at_one_k_point_ev": 2.145, "largest_force_left_ev_angstrom": 0.245, "structure_from_learned_potential": {"lattice_angstrom": [[9.228, 5.328, 0.0], [-9.228, 5.328, 0.0], [0.0, 0.0, 47.64]], "sites_fractional": [["Si", 0.0013, 0.5039, 0.576], ["Si", 0.1672, 0.8346, 0.5751], ["Si", 0.9959, 0.0012, 0.5733], ["Si", 0.1688, 0.3353, 0.5777], ["Si", 0.3376, 0.6728, 0.5759], ["Si", 0.332, 0.1713, 0.5771], ["Si", 0.5067, 0.5036, 0.5747], ["Si", 0.664, 0.8356, 0.5735], ["Si", 0.5015, 0.0009, 0.5757], ["Si", 0.6685, 0.3363, 0.5748], ["Si", 0.8328, 0.6688, 0.574], ["Si", 0.8324, 0.1701, 0.5751], ["C", 0.169, 0.6697, 0.5625], ["C", 0.3339, 0.0039, 0.564], ["C", 0.1663, 0.1693, 0.5629], ["C", 0.3355, 0.5023, 0.5639], ["C", 0.4987, 0.8362, 0.5609], ["C", 0.4997, 0.3332, 0.5624], ["C", 0.6685, 0.6705, 0.5612], ["C", 0.8315, 0.0033, 0.5615], ["C", 0.6658, 0.1688, 0.562], ["C", 0.8339, 0.5023, 0.5621], ["C", 0.001, 0.8351, 0.5616], ["C", 0.0029, 0.3361, 0.5632], ["Si", 0.1672, 0.6673, 0.5226], ["Si", 0.3335, 0.0009, 0.523], ["Si", 0.1669, 0.1677, 0.5227], ["Si", 0.3333, 0.5002, 0.5231], ["Si", 0.4993, 0.8338, 0.522], ["Si", 0.4996, 0.3327, 0.5225], ["Si", 0.6669, 0.6671, 0.5219], ["Si", 0.8329, 0.0008, 0.522], ["Si", 0.6663, 0.1668, 0.5224], ["Si", 0.8334, 0.5002, 0.5223], ["Si", 0.0003, 0.8333, 0.522], ["Si", 0.0009, 0.3338, 0.523], ["C", 0.1667, 0.5, 0.5093], ["C", 0.3333, 0.8333, 0.5093], ["C", 0.1667, 1.0, 0.5093], ["C", 0.3333, 0.3333, 0.5093], ["C", 0.5, 0.6667, 0.5093], ["C", 0.5, 0.1667, 0.5093], ["C", 0.6667, 0.5, 0.5093], ["C", 0.8333, 0.8333, 0.5093], ["C", 0.6667, 1.0, 0.5093], ["C", 0.8333, 0.3333, 0.5093], ["C", 0.0, 0.6667, 0.5093], ["C", 0.0, 0.1667, 0.5093], ["Si", 0.1667, 0.5, 0.4695], ["Si", 0.3333, 0.8333, 0.4695], ["Si", 0.1667, 1.0, 0.4695], ["Si", 0.3333, 0.3333, 0.4695], ["Si", 0.5, 0.6667, 0.4695], ["Si", 0.5, 0.1667, 0.4695], ["Si", 0.6667, 0.5, 0.4695], ["Si", 0.8333, 0.8333, 0.4695], ["Si", 0.6667, 1.0, 0.4695], ["Si", 0.8333, 0.3333, 0.4695], ["Si", 0.0, 0.6667, 0.4695], ["Si", 0.0, 0.1667, 0.4695], ["C", 0.1667, 0.6667, 0.4563], ["C", 0.3333, 0.0, 0.4563], ["C", 0.1667, 0.1667, 0.4563], ["C", 0.3333, 0.5, 0.4563], ["C", 0.5, 0.8333, 0.4563], ["C", 0.5, 0.3333, 0.4563], ["C", 0.6667, 0.6667, 0.4563], ["C", 0.8333, 0.0, 0.4563], ["C", 0.6667, 0.1667, 0.4563], ["C", 0.8333, 0.5, 0.4563], ["C", 0.0, 0.8333, 0.4563], ["C", 0.0, 0.3333, 0.4563], ["Si", 0.1667, 0.6667, 0.4167], ["Si", 0.3333, 0.0, 0.4167], ["Si", 0.1667, 0.1667, 0.4167], ["Si", 0.3333, 0.5, 0.4167], ["Si", 0.5, 0.8333, 0.4167], ["Si", 0.5, 0.3333, 0.4167], ["Si", 0.6667, 0.6667, 0.4167], ["Si", 0.8333, 0.0, 0.4167], ["Si", 0.6667, 0.1667, 0.4167], ["Si", 0.8333, 0.5, 0.4167], ["Si", 0.0, 0.8333, 0.4167], ["Si", 0.0, 0.3333, 0.4167], ["C", 1.0, 0.5, 0.4036], ["C", 0.1667, 0.8333, 0.4036], ["C", 0.0, 0.0, 0.4036], ["C", 0.1667, 0.3333, 0.4036], ["C", 0.3333, 0.6667, 0.4036], ["C", 0.3333, 0.1667, 0.4036], ["C", 0.5, 0.5, 0.4036], ["C", 0.6667, 0.8333, 0.4036], ["C", 0.5, 1.0, 0.4036], ["C", 0.6667, 0.3333, 0.4036], ["C", 0.8333, 0.6667, 0.4036], ["C", 0.8333, 0.1667, 0.4036], ["Si", 1.0, 0.5, 0.3638], ["Si", 0.1667, 0.8333, 0.3638], ["Si", 0.0, 0.0, 0.3638], ["Si", 0.1667, 0.3333, 0.3638], ["Si", 0.3333, 0.6667, 0.3638], ["Si", 0.3333, 0.1667, 0.3638], ["Si", 0.5, 0.5, 0.3638], ["Si", 0.6667, 0.8333, 0.3638], ["Si", 0.5, 1.0, 0.3638], ["Si", 0.6667, 0.3333, 0.3638], ["Si", 0.8333, 0.6667, 0.3638], ["Si", 0.8333, 0.1667, 0.3638], ["C", 0.1667, 0.6667, 0.3506], ["C", 0.3333, 0.0, 0.3506], ["C", 0.1667, 0.1667, 0.3506], ["C", 0.3333, 0.5, 0.3506], ["C", 0.5, 0.8333, 0.3506], ["C", 0.5, 0.3333, 0.3506], ["C", 0.6667, 0.6667, 0.3506], ["C", 0.8333, 0.0, 0.3506], ["C", 0.6667, 0.1667, 0.3506], ["C", 0.8333, 0.5, 0.3506], ["C", 0.0, 0.8333, 0.3506], ["C", 0.0, 0.3333, 0.3506], ["H", 0.1667, 0.6667, 0.3281], ["H", 0.3333, 0.0, 0.3281], ["H", 0.1667, 0.1667, 0.3281], ["H", 0.3333, 0.5, 0.3281], ["H", 0.5, 0.8333, 0.3281], ["H", 0.5, 0.3333, 0.3281], ["H", 0.6667, 0.6667, 0.3281], ["H", 0.8333, 0.0, 0.3281], ["H", 0.6667, 0.1667, 0.3281], ["H", 0.8333, 0.5, 0.3281], ["H", 0.0, 0.8333, 0.3281], ["H", 0.0, 0.3333, 0.3281], ["Si", 0.9973, 0.5013, 0.9995], ["Si", 0.1672, 0.8332, 0.0002], ["Si", 0.9956, 0.9981, 0.9993], ["Si", 0.1695, 0.3319, 0.0], ["Si", 0.3289, 0.6639, 0.9999], ["Si", 0.3396, 0.1669, 0.9988], ["Si", 0.4993, 0.503, 0.9997], ["Si", 0.6665, 0.8348, 0.0003], ["Si", 0.4994, 0.0001, 0.001], ["Si", 0.6703, 0.3328, 0.0008], ["Si", 0.8275, 0.6634, 0.9995], ["Si", 0.8324, 0.1648, 0.0017], ["C", 0.1648, 0.6658, 0.0133], ["C", 0.3326, 0.9999, 0.0135], ["C", 0.1683, 0.164, 0.0121], ["C", 0.3328, 0.4998, 0.0134], ["C", 0.4976, 0.8311, 0.0126], ["C", 0.5022, 0.3358, 0.0122], ["C", 0.6649, 0.6676, 0.0133], ["C", 0.8321, 0.9989, 0.0141], ["C", 0.6664, 0.166, 0.0142], ["C", 0.8328, 0.5006, 0.0135], ["C", 0.9975, 0.8311, 0.0119], ["C", 0.0015, 0.3345, 0.0122], ["Si", 0.1663, 0.6665, 0.0528], ["Si", 0.3329, 0.0001, 0.0529], ["Si", 0.1672, 0.166, 0.0523], ["Si", 0.3334, 0.5001, 0.0529], ["Si", 0.4995, 0.8327, 0.0527], ["Si", 0.5002, 0.3338, 0.0525], ["Si", 0.6664, 0.6668, 0.0529], ["Si", 0.8331, 0.9995, 0.0532], ["Si", 0.6665, 0.1666, 0.0534], ["Si", 0.8334, 0.5004, 0.053], ["Si", 0.9994, 0.8328, 0.0523], ["Si", 0.0006, 0.334, 0.0525], ["C", 0.1667, 0.5, 0.066], ["C", 0.3333, 0.8333, 0.066], ["C", 0.1667, 1.0, 0.066], ["C", 0.3333, 0.3333, 0.066], ["C", 0.5, 0.6667, 0.066], ["C", 0.5, 0.1667, 0.066], ["C", 0.6667, 0.5, 0.066], ["C", 0.8333, 0.8333, 0.066], ["C", 0.6667, 1.0, 0.066], ["C", 0.8333, 0.3333, 0.066], ["C", 0.0, 0.6667, 0.066], ["C", 0.0, 0.1667, 0.066], ["Si", 0.1667, 0.5, 0.1057], ["Si", 0.3333, 0.8333, 0.1057], ["Si", 0.1667, 1.0, 0.1057], ["Si", 0.3333, 0.3333, 0.1057], ["Si", 0.5, 0.6667, 0.1057], ["Si", 0.5, 0.1667, 0.1057], ["Si", 0.6667, 0.5, 0.1057], ["Si", 0.8333, 0.8333, 0.1057], ["Si", 0.6667, 1.0, 0.1057], ["Si", 0.8333, 0.3333, 0.1057], ["Si", 0.0, 0.6667, 0.1057], ["Si", 0.0, 0.1667, 0.1057], ["C", 0.1667, 0.6667, 0.1189], ["C", 0.3333, 0.0, 0.1189], ["C", 0.1667, 0.1667, 0.1189], ["C", 0.3333, 0.5, 0.1189], ["C", 0.5, 0.8333, 0.1189], ["C", 0.5, 0.3333, 0.1189], ["C", 0.6667, 0.6667, 0.1189], ["C", 0.8333, 0.0, 0.1189], ["C", 0.6667, 0.1667, 0.1189], ["C", 0.8333, 0.5, 0.1189], ["C", 0.0, 0.8333, 0.1189], ["C", 0.0, 0.3333, 0.1189], ["Si", 0.1667, 0.6667, 0.1586], ["Si", 0.3333, 0.0, 0.1586], ["Si", 0.1667, 0.1667, 0.1586], ["Si", 0.3333, 0.5, 0.1586], ["Si", 0.5, 0.8333, 0.1586], ["Si", 0.5, 0.3333, 0.1586], ["Si", 0.6667, 0.6667, 0.1586], ["Si", 0.8333, 0.0, 0.1586], ["Si", 0.6667, 0.1667, 0.1586], ["Si", 0.8333, 0.5, 0.1586], ["Si", 0.0, 0.8333, 0.1586], ["Si", 0.0, 0.3333, 0.1586], ["C", 1.0, 0.5, 0.1717], ["C", 0.1667, 0.8333, 0.1717], ["C", 0.0, 0.0, 0.1717], ["C", 0.1667, 0.3333, 0.1717], ["C", 0.3333, 0.6667, 0.1717], ["C", 0.3333, 0.1667, 0.1717], ["C", 0.5, 0.5, 0.1717], ["C", 0.6667, 0.8333, 0.1717], ["C", 0.5, 1.0, 0.1717], ["C", 0.6667, 0.3333, 0.1717], ["C", 0.8333, 0.6667, 0.1717], ["C", 0.8333, 0.1667, 0.1717], ["Si", 1.0, 0.5, 0.2114], ["Si", 0.1667, 0.8333, 0.2114], ["Si", 0.0, 0.0, 0.2114], ["Si", 0.1667, 0.3333, 0.2114], ["Si", 0.3333, 0.6667, 0.2114], ["Si", 0.3333, 0.1667, 0.2114], ["Si", 0.5, 0.5, 0.2114], ["Si", 0.6667, 0.8333, 0.2114], ["Si", 0.5, 1.0, 0.2114], ["Si", 0.6667, 0.3333, 0.2114], ["Si", 0.8333, 0.6667, 0.2114], ["Si", 0.8333, 0.1667, 0.2114], ["C", 0.1667, 0.6667, 0.2246], ["C", 0.3333, 0.0, 0.2246], ["C", 0.1667, 0.1667, 0.2246], ["C", 0.3333, 0.5, 0.2246], ["C", 0.5, 0.8333, 0.2246], ["C", 0.5, 0.3333, 0.2246], ["C", 0.6667, 0.6667, 0.2246], ["C", 0.8333, 0.0, 0.2246], ["C", 0.6667, 0.1667, 0.2246], ["C", 0.8333, 0.5, 0.2246], ["C", 0.0, 0.8333, 0.2246], ["C", 0.0, 0.3333, 0.2246], ["H", 0.1667, 0.6667, 0.2471], ["H", 0.3333, 0.0, 0.2471], ["H", 0.1667, 0.1667, 0.2471], ["H", 0.3333, 0.5, 0.2471], ["H", 0.5, 0.8333, 0.2471], ["H", 0.5, 0.3333, 0.2471], ["H", 0.6667, 0.6667, 0.2471], ["H", 0.8333, 0.0, 0.2471], ["H", 0.6667, 0.1667, 0.2471], ["H", 0.8333, 0.5, 0.2471], ["H", 0.0, 0.8333, 0.2471], ["H", 0.0, 0.3333, 0.2471], ["O", 0.9807, 0.9974, 0.9655], ["O", 0.2306, 0.0131, 0.7647], ["Nb", 0.3534, 0.1788, 0.8289], ["O", 0.9647, 0.2891, 0.7292], ["O", 0.5593, 0.6544, 0.8013], ["O", 0.9938, 0.6501, 0.9218], ["O", 0.4999, 0.0083, 0.9672], ["O", 0.1734, 0.5174, 0.9221], ["Nb", 0.3149, 0.4801, 0.9372], ["O", 0.1241, 0.2971, 0.6678], ["O", 0.177, 0.3329, 0.6129], ["O", 0.4874, 0.6207, 0.918], ["O", 0.4534, 0.179, 0.7989], ["Nb", 0.5251, 0.849, 0.6357], ["O", 0.3903, 0.7409, 0.6633], ["O", 0.6909, 0.5425, 0.671], ["O", 0.508, 0.9947, 0.6104], ["O", 0.5289, 0.9863, 0.7851], ["O", 0.1285, 0.0148, 0.8212], ["O", 0.2778, 0.7931, 0.9078], ["O", 0.3075, 0.6479, 0.9653], ["O", 0.6678, 0.8006, 0.656], ["O", 0.6836, 0.3267, 0.9665], ["Nb", 0.4829, 0.7901, 0.7898], ["La", 0.145, 0.6035, 0.8196], ["O", 0.426, 0.9334, 0.7332], ["O", 0.1585, 0.534, 0.696], ["O", 0.6607, 0.5433, 0.7552], ["O", 0.6104, 0.3114, 0.9189], ["O", 0.0933, 0.7536, 0.7913], ["Nb", 0.669, 0.6782, 0.9362], ["O", 0.3138, 0.4483, 0.7251], ["O", 0.8892, 0.9257, 0.6996], ["La", 0.1554, 0.0948, 0.9316], ["O", 0.7279, 0.5746, 0.9149], ["O", 0.9794, 0.9863, 0.6077], ["O", 0.2634, 0.3015, 0.8167], ["O", 0.8193, 0.175, 0.6092], ["O", 0.0058, 0.5127, 0.6096], ["La", 0.5036, 0.4007, 0.715], ["O", 0.1061, 0.1496, 0.7225], ["O", 0.3522, 0.057, 0.9137], ["O", 0.8405, 0.68, 0.6091], ["O", 0.1749, 0.8275, 0.9656], ["Nb", 0.057, 0.8987, 0.7867], ["O", 0.3246, 0.6789, 0.7691], ["Nb", 0.4274, 0.0587, 0.76], ["O", 0.3616, 0.1674, 0.9642], ["Nb", 0.2219, 0.8888, 0.8793], ["O", 0.8725, 0.334, 0.6585], ["O", 0.6437, 0.0623, 0.921], ["O", 0.1911, 0.3351, 0.9657], ["O", 0.2607, 0.3347, 0.9111], ["O", 0.1631, 0.8978, 0.7084], ["O", 0.598, 0.6711, 0.7084], ["La", 0.0405, 0.3357, 0.8855], ["O", 0.7985, 0.6441, 0.9652], ["O", 0.3505, 0.6895, 0.6104], ["O", 0.3955, 0.7439, 0.8252], ["O", 0.5418, 0.5067, 0.6081], ["Nb", 0.2373, 0.2343, 0.6446], ["O", 0.1065, 0.0268, 0.6526], ["O", 0.1034, 0.7384, 0.8566], ["O", 0.2038, 0.4894, 0.856], ["O", 0.2966, 0.1904, 0.6831], ["O", 0.8711, 0.373, 0.912], ["Nb", 0.0598, 0.212, 0.8154], ["O", 0.6751, 0.342, 0.6098], ["Nb", 0.1613, 0.685, 0.9382], ["O", 0.6471, 0.8333, 0.6072], ["O", 0.9092, 0.8446, 0.7565], ["Nb", 0.5106, 0.1361, 0.9363], ["La", 0.3824, 0.7137, 0.7159], ["O", 0.3243, 0.1873, 0.6121], ["Nb", 0.782, 0.0261, 0.9366], ["O", 0.0157, 0.3525, 0.8079], ["La", 0.1471, 0.5194, 0.6445], ["Nb", 0.7195, 0.2104, 0.6395], ["Nb", 0.1155, 0.0191, 0.6957], ["La", 0.8872, 0.8637, 0.8559], ["O", 0.7725, 0.8537, 0.9174], ["O", 0.1525, 0.8322, 0.6107], ["O", 0.4686, 0.3342, 0.8504], ["Nb", 0.9983, 0.8419, 0.6283], ["O", 0.6738, 0.8393, 0.9654], ["O", 0.9876, 0.5138, 0.9651], ["O", 0.8261, 0.1525, 0.9676], ["O", 0.0883, 0.9424, 0.8903], ["O", 0.6494, 0.8311, 0.761], ["La", 0.454, 0.5527, 0.8488], ["Nb", 0.8077, 0.4629, 0.9342], ["O", 0.9503, 0.1322, 0.9166], ["O", 0.4154, 0.406, 0.6544], ["Nb", 0.5924, 0.428, 0.6399], ["O", 0.5753, 0.2617, 0.6566], ["O", 0.8559, 0.7661, 0.8075], ["Nb", 0.7206, 0.7047, 0.7757], ["O", 0.9731, 0.1341, 0.8502], ["O", 0.3488, 0.0264, 0.8539], ["O", 0.516, 0.2271, 0.7403], ["O", 0.9754, 0.0793, 0.7861], ["La", 0.8675, 0.0465, 0.7428], ["O", 0.4951, 0.5208, 0.9649], ["Nb", 0.748, 0.7488, 0.6827], ["O", 0.6658, 0.7314, 0.8608], ["O", 0.9346, 0.7648, 0.6633], ["O", 0.6357, 0.0268, 0.6573], ["Nb", 0.1281, 0.3519, 0.7086]]}, "structure_after_r2scan": {"lattice_angstrom": [[9.228, 5.328, 0.0], [-9.228, 5.328, 0.0], [0.0, 0.0, 47.64]], "sites_fractional": [["Si", 0.0016, 0.5028, 0.5761], ["Si", 0.1664, 0.8336, 0.5751], ["Si", 0.9948, 0.9992, 0.5735], ["Si", 0.1688, 0.334, 0.5778], ["Si", 0.3372, 0.6715, 0.5757], ["Si", 0.3329, 0.1711, 0.577], ["Si", 0.5057, 0.5024, 0.5747], ["Si", 0.6636, 0.8342, 0.5737], ["Si", 0.5008, 0.9994, 0.5757], ["Si", 0.6684, 0.335, 0.5745], ["Si", 0.8319, 0.6668, 0.5742], ["Si", 0.8319, 0.1691, 0.5752], ["C", 0.1687, 0.669, 0.5624], ["C", 0.3337, 0.003, 0.5639], ["C", 0.1657, 0.1673, 0.5631], ["C", 0.3352, 0.5012, 0.5637], ["C", 0.4989, 0.8352, 0.5609], ["C", 0.4999, 0.3328, 0.5622], ["C", 0.6681, 0.6695, 0.5613], ["C", 0.831, 0.0022, 0.5616], ["C", 0.6653, 0.1675, 0.562], ["C", 0.8341, 0.5014, 0.562], ["C", 0.0, 0.8336, 0.5615], ["C", 0.0025, 0.3349, 0.5633], ["Si", 0.1672, 0.6671, 0.5227], ["Si", 0.3335, 0.0007, 0.5231], ["Si", 0.1667, 0.1673, 0.5229], ["Si", 0.3333, 0.5, 0.5231], ["Si", 0.4994, 0.8336, 0.522], ["Si", 0.4996, 0.3326, 0.5225], ["Si", 0.6668, 0.667, 0.522], ["Si", 0.8327, 0.0006, 0.5221], ["Si", 0.6661, 0.1665, 0.5224], ["Si", 0.8336, 0.5002, 0.5224], ["Si", 0.0, 0.8329, 0.5221], ["Si", 0.0009, 0.3336, 0.5231], ["C", 0.1667, 0.5, 0.5093], ["C", 0.3333, 0.8333, 0.5093], ["C", 0.1667, 1.0, 0.5093], ["C", 0.3333, 0.3333, 0.5093], ["C", 0.5, 0.6667, 0.5093], ["C", 0.5, 0.1667, 0.5093], ["C", 0.6667, 0.5, 0.5093], ["C", 0.8333, 0.8333, 0.5093], ["C", 0.6667, 1.0, 0.5093], ["C", 0.8333, 0.3333, 0.5093], ["C", 0.0, 0.6667, 0.5093], ["C", 0.0, 0.1667, 0.5093], ["Si", 0.1667, 0.5, 0.4695], ["Si", 0.3333, 0.8333, 0.4695], ["Si", 0.1667, 1.0, 0.4695], ["Si", 0.3333, 0.3333, 0.4695], ["Si", 0.5, 0.6667, 0.4695], ["Si", 0.5, 0.1667, 0.4695], ["Si", 0.6667, 0.5, 0.4695], ["Si", 0.8333, 0.8333, 0.4695], ["Si", 0.6667, 1.0, 0.4695], ["Si", 0.8333, 0.3333, 0.4695], ["Si", 0.0, 0.6667, 0.4695], ["Si", 0.0, 0.1667, 0.4695], ["C", 0.1667, 0.6667, 0.4563], ["C", 0.3333, 0.0, 0.4563], ["C", 0.1667, 0.1667, 0.4563], ["C", 0.3333, 0.5, 0.4563], ["C", 0.5, 0.8333, 0.4563], ["C", 0.5, 0.3333, 0.4563], ["C", 0.6667, 0.6667, 0.4563], ["C", 0.8333, 0.0, 0.4563], ["C", 0.6667, 0.1667, 0.4563], ["C", 0.8333, 0.5, 0.4563], ["C", 0.0, 0.8333, 0.4563], ["C", 0.0, 0.3333, 0.4563], ["Si", 0.1667, 0.6667, 0.4167], ["Si", 0.3333, 0.0, 0.4167], ["Si", 0.1667, 0.1667, 0.4167], ["Si", 0.3333, 0.5, 0.4167], ["Si", 0.5, 0.8333, 0.4167], ["Si", 0.5, 0.3333, 0.4167], ["Si", 0.6667, 0.6667, 0.4167], ["Si", 0.8333, 0.0, 0.4167], ["Si", 0.6667, 0.1667, 0.4167], ["Si", 0.8333, 0.5, 0.4167], ["Si", 0.0, 0.8333, 0.4167], ["Si", 0.0, 0.3333, 0.4167], ["C", 1.0, 0.5, 0.4036], ["C", 0.1667, 0.8333, 0.4036], ["C", 0.0, 0.0, 0.4036], ["C", 0.1667, 0.3333, 0.4036], ["C", 0.3333, 0.6667, 0.4036], ["C", 0.3333, 0.1667, 0.4036], ["C", 0.5, 0.5, 0.4036], ["C", 0.6667, 0.8333, 0.4036], ["C", 0.5, 1.0, 0.4036], ["C", 0.6667, 0.3333, 0.4036], ["C", 0.8333, 0.6667, 0.4036], ["C", 0.8333, 0.1667, 0.4036], ["Si", 1.0, 0.5, 0.3638], ["Si", 0.1667, 0.8333, 0.3638], ["Si", 0.0, 0.0, 0.3638], ["Si", 0.1667, 0.3333, 0.3638], ["Si", 0.3333, 0.6667, 0.3638], ["Si", 0.3333, 0.1667, 0.3638], ["Si", 0.5, 0.5, 0.3638], ["Si", 0.6667, 0.8333, 0.3638], ["Si", 0.5, 1.0, 0.3638], ["Si", 0.6667, 0.3333, 0.3638], ["Si", 0.8333, 0.6667, 0.3638], ["Si", 0.8333, 0.1667, 0.3638], ["C", 0.1667, 0.6667, 0.3506], ["C", 0.3333, 0.0, 0.3506], ["C", 0.1667, 0.1667, 0.3506], ["C", 0.3333, 0.5, 0.3506], ["C", 0.5, 0.8333, 0.3506], ["C", 0.5, 0.3333, 0.3506], ["C", 0.6667, 0.6667, 0.3506], ["C", 0.8333, 0.0, 0.3506], ["C", 0.6667, 0.1667, 0.3506], ["C", 0.8333, 0.5, 0.3506], ["C", 0.0, 0.8333, 0.3506], ["C", 0.0, 0.3333, 0.3506], ["H", 0.1667, 0.6667, 0.3281], ["H", 0.3333, 0.0, 0.3281], ["H", 0.1667, 0.1667, 0.3281], ["H", 0.3333, 0.5, 0.3281], ["H", 0.5, 0.8333, 0.3281], ["H", 0.5, 0.3333, 0.3281], ["H", 0.6667, 0.6667, 0.3281], ["H", 0.8333, 0.0, 0.3281], ["H", 0.6667, 0.1667, 0.3281], ["H", 0.8333, 0.5, 0.3281], ["H", 0.0, 0.8333, 0.3281], ["H", 0.0, 0.3333, 0.3281], ["Si", 0.9969, 0.4992, 0.9996], ["Si", 0.1671, 0.8318, 0.0001], ["Si", 0.9959, 0.9968, 0.9992], ["Si", 0.1693, 0.3301, 0.0], ["Si", 0.3286, 0.6618, 0.9998], ["Si", 0.3388, 0.1651, 0.9986], ["Si", 0.499, 0.5012, 0.9998], ["Si", 0.6666, 0.8332, 0.0002], ["Si", 0.4994, 0.9984, 0.0009], ["Si", 0.6699, 0.3314, 0.0007], ["Si", 0.8276, 0.6618, 0.9995], ["Si", 0.8323, 0.1633, 0.0014], ["C", 0.1646, 0.6644, 0.0132], ["C", 0.3326, 0.9984, 0.0134], ["C", 0.1681, 0.1627, 0.012], ["C", 0.3325, 0.4983, 0.0134], ["C", 0.4976, 0.8297, 0.0125], ["C", 0.5018, 0.3341, 0.0121], ["C", 0.665, 0.6663, 0.0132], ["C", 0.8322, 0.9977, 0.0139], ["C", 0.6666, 0.1647, 0.0141], ["C", 0.8326, 0.4991, 0.0135], ["C", 0.9977, 0.8299, 0.0119], ["C", 0.0012, 0.3328, 0.0121], ["Si", 0.1661, 0.6661, 0.0528], ["Si", 0.3328, 0.9998, 0.0528], ["Si", 0.1671, 0.1656, 0.0522], ["Si", 0.3333, 0.4998, 0.0528], ["Si", 0.4994, 0.8323, 0.0526], ["Si", 0.5001, 0.3335, 0.0524], ["Si", 0.6663, 0.6666, 0.0528], ["Si", 0.833, 0.9992, 0.0531], ["Si", 0.6666, 0.1663, 0.0532], ["Si", 0.8333, 0.5001, 0.0529], ["Si", 0.9994, 0.8326, 0.0523], ["Si", 0.0005, 0.3335, 0.0525], ["C", 0.1667, 0.5, 0.066], ["C", 0.3333, 0.8333, 0.066], ["C", 0.1667, 1.0, 0.066], ["C", 0.3333, 0.3333, 0.066], ["C", 0.5, 0.6667, 0.066], ["C", 0.5, 0.1667, 0.066], ["C", 0.6667, 0.5, 0.066], ["C", 0.8333, 0.8333, 0.066], ["C", 0.6667, 1.0, 0.066], ["C", 0.8333, 0.3333, 0.066], ["C", 0.0, 0.6667, 0.066], ["C", 0.0, 0.1667, 0.066], ["Si", 0.1667, 0.5, 0.1057], ["Si", 0.3333, 0.8333, 0.1057], ["Si", 0.1667, 1.0, 0.1057], ["Si", 0.3333, 0.3333, 0.1057], ["Si", 0.5, 0.6667, 0.1057], ["Si", 0.5, 0.1667, 0.1057], ["Si", 0.6667, 0.5, 0.1057], ["Si", 0.8333, 0.8333, 0.1057], ["Si", 0.6667, 1.0, 0.1057], ["Si", 0.8333, 0.3333, 0.1057], ["Si", 0.0, 0.6667, 0.1057], ["Si", 0.0, 0.1667, 0.1057], ["C", 0.1667, 0.6667, 0.1189], ["C", 0.3333, 0.0, 0.1189], ["C", 0.1667, 0.1667, 0.1189], ["C", 0.3333, 0.5, 0.1189], ["C", 0.5, 0.8333, 0.1189], ["C", 0.5, 0.3333, 0.1189], ["C", 0.6667, 0.6667, 0.1189], ["C", 0.8333, 0.0, 0.1189], ["C", 0.6667, 0.1667, 0.1189], ["C", 0.8333, 0.5, 0.1189], ["C", 0.0, 0.8333, 0.1189], ["C", 0.0, 0.3333, 0.1189], ["Si", 0.1667, 0.6667, 0.1586], ["Si", 0.3333, 0.0, 0.1586], ["Si", 0.1667, 0.1667, 0.1586], ["Si", 0.3333, 0.5, 0.1586], ["Si", 0.5, 0.8333, 0.1586], ["Si", 0.5, 0.3333, 0.1586], ["Si", 0.6667, 0.6667, 0.1586], ["Si", 0.8333, 0.0, 0.1586], ["Si", 0.6667, 0.1667, 0.1586], ["Si", 0.8333, 0.5, 0.1586], ["Si", 0.0, 0.8333, 0.1586], ["Si", 0.0, 0.3333, 0.1586], ["C", 1.0, 0.5, 0.1717], ["C", 0.1667, 0.8333, 0.1717], ["C", 0.0, 0.0, 0.1717], ["C", 0.1667, 0.3333, 0.1717], ["C", 0.3333, 0.6667, 0.1717], ["C", 0.3333, 0.1667, 0.1717], ["C", 0.5, 0.5, 0.1717], ["C", 0.6667, 0.8333, 0.1717], ["C", 0.5, 1.0, 0.1717], ["C", 0.6667, 0.3333, 0.1717], ["C", 0.8333, 0.6667, 0.1717], ["C", 0.8333, 0.1667, 0.1717], ["Si", 1.0, 0.5, 0.2114], ["Si", 0.1667, 0.8333, 0.2114], ["Si", 0.0, 0.0, 0.2114], ["Si", 0.1667, 0.3333, 0.2114], ["Si", 0.3333, 0.6667, 0.2114], ["Si", 0.3333, 0.1667, 0.2114], ["Si", 0.5, 0.5, 0.2114], ["Si", 0.6667, 0.8333, 0.2114], ["Si", 0.5, 1.0, 0.2114], ["Si", 0.6667, 0.3333, 0.2114], ["Si", 0.8333, 0.6667, 0.2114], ["Si", 0.8333, 0.1667, 0.2114], ["C", 0.1667, 0.6667, 0.2246], ["C", 0.3333, 0.0, 0.2246], ["C", 0.1667, 0.1667, 0.2246], ["C", 0.3333, 0.5, 0.2246], ["C", 0.5, 0.8333, 0.2246], ["C", 0.5, 0.3333, 0.2246], ["C", 0.6667, 0.6667, 0.2246], ["C", 0.8333, 0.0, 0.2246], ["C", 0.6667, 0.1667, 0.2246], ["C", 0.8333, 0.5, 0.2246], ["C", 0.0, 0.8333, 0.2246], ["C", 0.0, 0.3333, 0.2246], ["H", 0.1667, 0.6667, 0.2471], ["H", 0.3333, 0.0, 0.2471], ["H", 0.1667, 0.1667, 0.2471], ["H", 0.3333, 0.5, 0.2471], ["H", 0.5, 0.8333, 0.2471], ["H", 0.5, 0.3333, 0.2471], ["H", 0.6667, 0.6667, 0.2471], ["H", 0.8333, 0.0, 0.2471], ["H", 0.6667, 0.1667, 0.2471], ["H", 0.8333, 0.5, 0.2471], ["H", 0.0, 0.8333, 0.2471], ["H", 0.0, 0.3333, 0.2471], ["O", 0.9824, 0.9945, 0.9652], ["O", 0.2371, 0.0022, 0.7669], ["Nb", 0.365, 0.1574, 0.8287], ["O", 0.9672, 0.2783, 0.7293], ["O", 0.5664, 0.6338, 0.8001], ["O", 0.9943, 0.6444, 0.9216], ["O", 0.5003, 0.004, 0.9671], ["O", 0.1754, 0.5135, 0.9211], ["Nb", 0.314, 0.4738, 0.9372], ["O", 0.122, 0.2863, 0.6667], ["O", 0.1793, 0.3327, 0.6127], ["O", 0.487, 0.6136, 0.918], ["O", 0.4748, 0.1626, 0.7997], ["Nb", 0.5236, 0.8457, 0.6355], ["O", 0.3891, 0.7363, 0.663], ["O", 0.7046, 0.5461, 0.6693], ["O", 0.5059, 0.9912, 0.6103], ["O", 0.5323, 0.9629, 0.7845], ["O", 0.1434, 0.9889, 0.8246], ["O", 0.2823, 0.789, 0.9094], ["O", 0.3061, 0.643, 0.9652], ["O", 0.6662, 0.7971, 0.6567], ["O", 0.683, 0.3249, 0.9663], ["Nb", 0.4887, 0.7693, 0.7895], ["La", 0.1474, 0.5858, 0.8155], ["O", 0.4179, 0.9139, 0.7338], ["O", 0.1583, 0.52, 0.6953], ["O", 0.6737, 0.536, 0.7532], ["O", 0.6152, 0.3036, 0.918], ["O", 0.0901, 0.7342, 0.7903], ["Nb", 0.6689, 0.6714, 0.9363], ["O", 0.3108, 0.4311, 0.7248], ["O", 0.8779, 0.9114, 0.7023], ["La", 0.1535, 0.0813, 0.9307], ["O", 0.7256, 0.5653, 0.9151], ["O", 0.9745, 0.9804, 0.6077], ["O", 0.278, 0.2767, 0.8143], ["O", 0.818, 0.1717, 0.6093], ["O", 0.0073, 0.5115, 0.6097], ["La", 0.5006, 0.3822, 0.7151], ["O", 0.104, 0.1354, 0.7203], ["O", 0.3536, 0.0503, 0.9135], ["O", 0.8384, 0.6752, 0.6094], ["O", 0.174, 0.8256, 0.9654], ["Nb", 0.0632, 0.888, 0.7895], ["O", 0.3295, 0.66, 0.7687], ["Nb", 0.4301, 0.0435, 0.7608], ["O", 0.3593, 0.1638, 0.9639], ["Nb", 0.2255, 0.8717, 0.8784], ["O", 0.8709, 0.3294, 0.6585], ["O", 0.6447, 0.0546, 0.9212], ["O", 0.1907, 0.3319, 0.9657], ["O", 0.2595, 0.326, 0.9112], ["O", 0.1635, 0.8918, 0.7075], ["O", 0.5861, 0.6516, 0.7076], ["La", 0.0404, 0.3233, 0.8862], ["O", 0.7993, 0.6417, 0.9652], ["O", 0.3496, 0.687, 0.6101], ["O", 0.3966, 0.7144, 0.8245], ["O", 0.5384, 0.5056, 0.6082], ["Nb", 0.2459, 0.2325, 0.6454], ["O", 0.117, 0.0241, 0.6505], ["O", 0.1242, 0.7106, 0.857], ["O", 0.1805, 0.4193, 0.8471], ["O", 0.2922, 0.1812, 0.6824], ["O", 0.876, 0.3673, 0.9127], ["Nb", 0.0803, 0.2275, 0.8175], ["O", 0.6754, 0.3388, 0.6095], ["Nb", 0.1619, 0.6806, 0.9389], ["O", 0.6475, 0.8306, 0.6075], ["O", 0.9211, 0.8392, 0.7579], ["Nb", 0.5099, 0.1318, 0.9365], ["La", 0.3761, 0.6966, 0.7155], ["O", 0.3316, 0.1901, 0.6119], ["Nb", 0.7818, 0.0197, 0.9369], ["O", 0.0267, 0.3439, 0.7994], ["La", 0.1478, 0.5112, 0.6442], ["Nb", 0.7174, 0.2067, 0.6395], ["Nb", 0.0996, 0.9958, 0.6933], ["La", 0.8827, 0.866, 0.8562], ["O", 0.7718, 0.8463, 0.9171], ["O", 0.1511, 0.8325, 0.6105], ["O", 0.4738, 0.3111, 0.8511], ["Nb", 0.996, 0.8392, 0.6282], ["O", 0.6744, 0.8365, 0.9652], ["O", 0.9884, 0.5092, 0.965], ["O", 0.8275, 0.1502, 0.9672], ["O", 0.0894, 0.9257, 0.8884], ["O", 0.6613, 0.8204, 0.7616], ["La", 0.4597, 0.5271, 0.8463], ["Nb", 0.8101, 0.4569, 0.9342], ["O", 0.9497, 0.1206, 0.9156], ["O", 0.4237, 0.406, 0.6559], ["Nb", 0.5971, 0.4293, 0.6392], ["O", 0.5753, 0.2611, 0.6562], ["O", 0.8615, 0.7578, 0.8086], ["Nb", 0.7322, 0.6933, 0.7751], ["O", 0.9686, 0.1299, 0.8498], ["O", 0.3636, 0.0078, 0.8546], ["O", 0.5172, 0.2101, 0.7402], ["O", 0.9977, 0.0709, 0.7907], ["La", 0.8854, 0.0456, 0.7477], ["O", 0.495, 0.5174, 0.965], ["Nb", 0.7412, 0.7398, 0.6835], ["O", 0.6636, 0.7094, 0.86], ["O", 0.9451, 0.7795, 0.6651], ["O", 0.6338, 0.0228, 0.6572], ["Nb", 0.1268, 0.3358, 0.708]]}, "definitions": "The barrier for holes is the channel's valence edge less the insulator's, and that for electrons is the insulator's conduction edge less the channel's. By our own rule, the glass's valence edge passes over one filled level for every 20 anions, which in oxides usually puts it 0.2 to 0.7 eV under the highest, and with nitrogen can put it further. Its conduction edge passes over up to as many empty levels that are spread over fewer than ten atoms.", "run_times": ["r²SCAN and HSE06 on the channel's crystal (8 atoms): 8 s on 16 vCPUs (Intel Xeon).", "melt, quench and vibrations of the glass with PET-MAD, 6 runs (96 atoms): 1,632 to 2,655 s each on 4 vCPUs (AMD EPYC).", "r²SCAN relaxation of the glass in the DFT code, 6 runs (96 atoms): 173 to 681 s each on 16 vCPUs (AMD EPYC, Intel Xeon).", "levels of the glass in the DFT code, once with HSE06 and twice with dielectric-dependent PBE0, 6 runs (96 atoms): 316 to 1,322 s each on 16 vCPUs (AMD EPYC, Intel Xeon).", "melt and quench of the insulator on the channel with PET-MAD, 10 runs (276 atoms): 1,242 to 2,063 s each on 16 vCPUs (AMD EPYC).", "r²SCAN relaxation of the stack in the DFT code, 10 runs (372 atoms): 257 to 844 s each on 16 vCPUs (AMD EPYC, Intel Xeon)."]}